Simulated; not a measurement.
{"formula": "Rb2UI2Br4", "space_group": "C2/m", "property": "band gap", "method": {"name": "HSE06, without phonons or spin–orbit coupling", "program": "dft", "known_error": "We have no test on such magnets, and in our tests on four magnetic dioxides of actinides HSE06 missed the measured gap by 0.3 eV on average."}, "notes": ["The least direct gap is taken within one spin.", "Spin–orbit coupling, which is left out, splits a partly filled f shell, and may change this gap markedly.", "Coordinates of k are in the reciprocal axes of the conventional cell.", "The remaining notes are on the crystal's structure and ground state.", "The ground state's moments on uranium are the spins alone, without the orbital moments that spin–orbit coupling brings. The real moments on uranium, and their order, may be quite different, or they may vanish.", "r²SCAN+U can choose the wrong magnetic order, or give one to a crystal that really has none."], "caution": "The crystal's structure or ground state is in some doubt; see the notes after the results.", "values": {"band_gap_eV": 2.89, "gap_type": "indirect", "valence_top_at": "Γ", "conduction_bottom_at": "zone-boundary point k = (0.5, 0.5, 0)", "least_direct_gap_eV": 2.92, "least_direct_gap_at": "Γ", "band_gap_with_spin_orbit_eV": null, "sizes_of_the_largest_moments_within_atomic_spheres_μB": {"U": 1.94}}, "structure": {"cell": {"a": 14.244, "b": 7.847, "c": 8.024, "beta": 123.81}, "sites": [["Rb", "4i", 0.2487, 0, 0.786], ["U", "2a", 0, 0, 0], ["I", "4i", 0.2527, 0, 0.3258], ["Br", "8j", 0.0374, 0.2482, 0.797]], "relaxed_in": "r²SCAN+U (U = 1 eV on uranium)", "starting_structure": "a calculated one from the Alexandria database"}, "ground_state": {"method": "r²SCAN+U", "program": "dft", "energy_above_hull_meV_per_atom": 6, "band_gap_eV": 1.61, "band_gap_with_spin_orbit_eV": 1.55, "magnetic_order": "ferromagnetic", "kind_of_order_is_decided_in_this_method": false}, "notes_on_the_results": {"notes": ["Both edges belong to the majority spin.", "HSE06 with spin–orbit coupling isn't set up here for magnets. The change that the coupling makes in r²SCAN+U would leave a gap of 2.82 eV, but what it does to this partly filled shell there needn't hold in HSE06.", "The remaining notes are on the crystal's structure and ground state.", "The magnetic order is undecided, since the lowest states are too close to rank with confidence. The spins lie 7.8 Å or more apart and hardly couple, so they would be paramagnetic at all but the lowest temperatures.", "An order of the f orbitals strains the crystal by up to 0.8% and shifts atoms by up to 0.07 Å, which is averaged out in the structure that is given."]}, "run_times": {"this_property": ["HSE06 single point with band energies, 2 runs (9 atoms, 3×3×3 k-mesh, bands at 8 k-points, spin-polarised): 15 to 20 min each on 16 vCPUs (Intel Xeon).", "PBEsol+U single point, 2 runs (9 atoms, 8 k-points, spin-polarised): 16 s to 1.9 min each on 4 vCPUs (Intel Xeon).", "PBEsol+U search for the lowest filling of the orbitals (9 atoms, 8 k-points, spin-polarised, light settings): 1.7 min on 4 vCPUs (AMD EPYC).", "Together these used 9.6 vCPU-hours."]}}